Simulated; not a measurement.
{"formula": "C14H13N3OS", "space_group": "P-1", "property": "band gap", "method": {"name": "HSE06, without phonons or spin–orbit coupling, but for the values that name the coupling", "program": "dft", "known_error": ""}, "notes": ["Coordinates of k are in the reciprocal axes of the conventional cell."], "values": {"band_gap_eV": 3.43, "gap_type": "indirect", "valence_top_at": "zone-boundary point k = (0.5, −0.5, 0.5)", "conduction_bottom_at": "Γ", "least_direct_gap_eV": 3.49, "least_direct_gap_at": "Γ", "band_gap_with_spin_orbit_eV": 3.43}, "structure": {"cell": {"a": 8.356, "b": 8.587, "c": 8.692, "alpha": 94.42, "beta": 92.86, "gamma": 93.15}, "sites": [["C", "2i", 0.0259, 0.2019, 0.1524], ["C", "2i", 0.0283, 0.4999, 0.3022], ["C", "2i", 0.0748, 0.5397, 0.8267], ["C", "2i", 0.0771, 0.6895, 0.9025], ["C", "2i", 0.1278, 0.2415, 0.2819], ["C", "2i", 0.13, 0.3908, 0.3569], ["C", "2i", 0.1627, 0.0509, 0.6312], ["C", "2i", 0.1752, 0.7367, 0.0471], ["C", "2i", 0.2246, 0.0981, 0.7792], ["C", "2i", 0.3606, 0.0296, 0.834], ["C", "2i", 0.3608, 0.8799, 0.5904], ["C", "2i", 0.3943, 0.6519, 0.2174], ["C", "2i", 0.4294, 0.9175, 0.7393], ["C", "2i", 0.4364, 0.7624, 0.4834], ["H", "2i", 0.0249, 0.0857, 0.0947], ["H", "2i", 0.0308, 0.6168, 0.3593], ["H", "2i", 0.0542, 0.099, 0.5856], ["H", "2i", 0.1502, 0.4523, 0.8697], ["H", "2i", 0.1653, 0.1836, 0.8504], ["H", "2i", 0.2034, 0.1539, 0.3249], ["H", "2i", 0.2108, 0.4222, 0.4576], ["H", "2i", 0.2657, 0.8237, 0.3127], ["H", "2i", 0.3454, 0.5757, -0.0073], ["H", "2i", 0.4116, 0.0648, 0.9493], ["H", "2i", 0.4335, 0.6479, 0.5315], ["H", "2i", 0.4361, 0.2039, 0.5254], ["H", "2i", 0.465, 0.14, 0.2223], ["O", "2i", 0.1389, 0.846, 0.1362], ["N", "2i", 0.2298, 0.9451, 0.5373], ["N", "2i", 0.3054, 0.65, 0.0784], ["N", "2i", 0.3556, 0.7504, 0.3323], ["S", "2i", 0.4574, 0.4715, 0.7659]], "relaxed_in": "r²SCAN+rVV10", "starting_structure": "a measured one from the Crystallography Open Database"}, "ground_state": {"method": "r²SCAN+rVV10", "program": "dft", "energy_above_hull_meV_per_atom": 191, "band_gap_eV": 2.61, "magnetic_order": "none"}, "notes_on_the_results": {"notes": ["Spin–orbit coupling doesn't change the gap in r²SCAN on this structure, and so is taken not to change HSE06's.", "The remaining notes are on the crystal's structure and ground state.", "Its volume ends 7% smaller than in the measured structure from which it began. The calculation leaves out thermal and zero-point expansion."]}, "run_times": {"this_property": ["HSE06 single point with band energies (64 atoms, 16 k-points, bands at 1 k-point): 85 s on 32 vCPUs (Intel Xeon).", "r²SCAN single point, 2 runs (64 atoms): 17 s (16 k-points) and 22 s (80 k-points) on 16 vCPUs.", "r²SCAN single point with band energies, 3 runs (64 atoms, 16 k-points): from 17 s (bands at 15 k-points) to 75 s (bands at 95 k-points) on 16 vCPUs (Intel Xeon), summing to 2.0 min.", "r²SCAN+SOC single point with band energies (64 atoms, 16 k-points, with a search for the band edges over many further k-points): 19 s on 16 vCPUs (AMD EPYC).", "Together these used 92 vCPU-minutes.", "Of these, the runs added for a study of the band edges with spin–orbit coupling (methods run: r²SCAN, r²SCAN+SOC) used 47 vCPU-minutes.", "A calculation may also rest on runs that weren't added for it."]}}